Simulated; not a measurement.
{"formula": "Rb2CdThS4", "space_group": "P2/m", "property": "Bader charges", "method": {"name": "r²SCAN+rVV10, with Bader's analysis of the density", "program": "our DFT code", "known_error": "In our tests on over 100 crystals, our DFT code's and VASP's mean charges of an element differed by 0.01 e in the median, and by about 0.3 e at most, in perchlorates, where our DFT code's match a calculation with all the electrons."}, "notes": ["Sites are numbered by element in the order of the structure's list, and are given only where an element's atoms differ by 0.05 e or more.", "A Bader charge is not an oxidation state: in a salt it's usually smaller, and in an alloy it also counts how the atoms share the space.", "Our own script averages the atoms' charges, and gives any maximum of the density on a bond between two like atoms of a non-metal or metalloid to those atoms.", "The values leave out spin–orbit coupling.", "The remaining notes are on the crystal's structure and ground state.", "The gap in r²SCAN+rVV10 is typically 20 to 30% too narrow, by our tests."], "structure": {"cell": {"a": 6.969, "b": 4.147, "c": 8.062, "beta": 108.39}, "sites": [["Rb", "1a", 0, 0, 0], ["Rb", "1e", 0.5, 0.5, 0], ["Cd", "1f", 0, 0.5, 0.5], ["Th", "1g", 0.5, 0, 0.5], ["S", "2m", 0.2286, 0, 0.6901], ["S", "2n", 0.2736, 0.5, 0.2964]], "relaxed_in": "r²SCAN+rVV10", "starting_structure": "a calculated one from the Alexandria database"}, "values": {"mean_charges_e": {"Rb": 0.8, "Cd": 1.01, "Th": 2.38, "S": -1.25}, "charges_of_unlike_sites_e": {"S1": -1.21, "S2": -1.28}, "mean_basin_volumes_Å3": {"Rb": 27.4, "Cd": 18.1, "Th": 20.8, "S": 31.9}}, "ground_state": {"method": "r²SCAN+rVV10", "program": "our DFT code", "energy_above_hull_meV_per_atom": 38, "magnetic_order": "none"}, "run_times": {"this_property": ["Our DFT code, r²SCAN+rVV10 single point with Bader charges (8 atoms, 180 k-points): 13 s on 4 vCPUs (AMD EPYC)."]}}